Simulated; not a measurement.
{"formula": "Ti2GeSi3", "space_group": "Pmmn", "property": "electric field gradients and quadrupole couplings", "method": {"name": "r²SCAN", "program": "dft", "known_error": "In our tests on 74 crystals, 83 quadrupole couplings of various elements lay typically 10% from the measured ones, and within 25% four times in five, though small ones can be far off."}, "notes": ["The gradients are for atoms at rest. Vzz is the tensor's principal value of largest size. A coupling is the size of eQVzz/h, for the isotope's tabulated quadrupole moment Q (Stone, IAEA, INDC(NDS)-0833, 2021). A site's number counts its element's sites in the structure's order."], "caution": "Some of these results are doubtful; see the notes after them.", "structure": {"origin_choice": 2, "cell": {"a": 3.553, "b": 3.582, "c": 13.816}, "sites": [["Ti", "2a", 0.25, 0.25, 0.1443], ["Ti", "2b", 0.25, 0.75, 0.3567], ["Ge", "2a", 0.25, 0.25, 0.8074], ["Si", "2a", 0.25, 0.25, 0.4999], ["Si", "2b", 0.25, 0.75, 0], ["Si", "2b", 0.25, 0.75, 0.6856]], "relaxed_in": "r²SCAN", "starting_structure": "an ordered model of a disordered alloy, made by putting other elements into a structure from the Materials Project or the Crystallography Open Database and relaxing it with the learned potential PET-OMat"}, "values": {"sites": {"Ti1": {"Vzz_1e21_V_per_m2": -0.53, "asymmetry": 0.36, "Vzz_axis": "along c", "isotope": "49Ti", "quadrupole_coupling_size_MHz": 3.18, "highest_NQR_line_MHz": 0.673}, "Ti2": {"Vzz_1e21_V_per_m2": 0.16, "asymmetry": 0.13, "Vzz_axis": "along a", "isotope": "49Ti", "quadrupole_coupling_size_MHz": 0.979, "highest_NQR_line_MHz": 0.209}, "Ge": {"Vzz_1e21_V_per_m2": 12.1, "asymmetry": 0.27, "isotope": "73Ge", "quadrupole_coupling_size_MHz": 57.2, "highest_NQR_line_MHz": 9.47}, "Si1": {"Vzz_1e21_V_per_m2": -2.14, "asymmetry": 0.01}, "Si2": {"Vzz_1e21_V_per_m2": -2.74, "asymmetry": 0.04}, "Si3": {"Vzz_1e21_V_per_m2": 5.14, "asymmetry": 0.28}}}, "ground_state": {"method": "r²SCAN", "program": "dft", "energy_above_hull_meV_per_atom": 38, "magnetic_order": "none"}, "notes_on_the_results": {"notes": ["At Ti1, a coarser mesh of k-points changes the gradient by 6%.", "At Ti2, a coarser mesh of k-points changes the gradient by 15%.", "At Ge, Si1, Si2 and Si3, a coarser mesh of k-points may change the gradient by up to a quarter, or by 0.04 × 10²¹ V/m² where it is small."]}, "run_times": {"this_property": ["r²SCAN single point with electric field gradients (12 atoms, 1,014 k-points): 10 s on 16 vCPUs (AMD EPYC).", "r²SCAN single point with electric field gradients (12 atoms, 504 k-points): 19 s on 4 vCPUs (AMD EPYC).", "Together these used 3.9 vCPU-minutes."]}}